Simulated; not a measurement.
{"formula": "Mo3Te4Se2", "space_group": "P3m1", "property": "large polarons", "method": {"name": "r²SCAN+rVV10, by Fröhlich's model and Feynman's solution of it, from the band masses, the Born charges and the vibrations at Γ, with the response to a field in r²SCAN", "program": "dft", "known_error": "In our tests on six simple semiconductors and halides, the electrons' coupling lay within 20% of the value that follows from measurements in five (listed by Devreese, arXiv:cond-mat/0004497) and was half of it in CuCl (whose measured phonon we took from memory), and holes, edges of d or f bands and compounds of Pb, Bi or Po weren't tested."}, "notes": ["Spin–orbit coupling is left out. Where an edge is made of the levels of Te or Se, other than s levels, it can change that carrier's mass severalfold, and the other values change with the mass.", "Masses are in electron masses, at the polar phonons' energy from each band edge, and α is the Fröhlich coupling. The model leaves out short-range forces, which can trap a carrier whatever its α."], "caution": "Some of these results are doubtful; see the notes after them.", "structure": {"cell": {"a": 3.457, "c": 21.417}, "sites": [["Mo", "1a", 0, 0, 0], ["Mo", "1a", 0, 0, 0.3479], ["Mo", "1b", "1/3", "2/3", 0.6648], ["Te", "1a", 0, 0, 0.5795], ["Te", "1a", 0, 0, 0.7501], ["Te", "1b", "1/3", "2/3", 0.0853], ["Te", "1b", "1/3", "2/3", 0.9147], ["Se", "1b", "1/3", "2/3", 0.2728], ["Se", "1b", "1/3", "2/3", 0.4232]], "relaxed_in": "r²SCAN+rVV10", "starting_structure": "a calculated one from the Alexandria database"}, "values": {"electron_frohlich_coupling": null, "electron_polaron_binding_meV": null, "electron_polaron_mass_m_e": null, "hole_frohlich_coupling": 0.092, "hole_polaron_binding_meV": 2.9, "hole_polaron_mass_m_e": 1.2, "mean_longitudinal_polar_phonon_meV": 31}, "ground_state": {"method": "r²SCAN+rVV10", "program": "dft", "energy_above_hull_meV_per_atom": 38, "magnetic_order": "none"}, "notes_on_the_results": {"notes": ["ε∞ is 14.18 and ε₀ is 15.0, and 1/ε∞ − 1/ε₀, as a mean over directions, is 0.00379. The longitudinal polar modes that screen most lie at about 32 meV.", "Electrons, at K: by our interpolation, one of their bands is flat, or curves the other way, in some direction, so no mass is given, and the model isn't applied.", "Holes, at H: the conductivity mass is 1.2, and α uses ⟨√m⟩² = 1.4. Summed over the polar modes, α is 0.09, and with a mean phonon of 31 meV the length √(ħ/2mω) is 9.4 Å. The polaron is bound by 2.9 meV, and its mass is 1.2. With the band's anisotropy, the coupling adds to the polaron's mass, to first order, as α = 0.12 would in a round band. By direction and band, the masses run from about 0.75 to 14 or more, so one mass stands for them only roughly. Another valley at A, 0.12 eV further from the gap, is left out.", "Each band within 0.12 eV of an edge is calculated out to 0.4 Å⁻¹ from it, and interpolated smoothly between the calculated directions. The conductivity mass is from the carriers' mean squared speed in those bands, by Boltzmann's weights. Their kT is set to two fifths of the phonons' energy, so that a parabolic band's current would be carried at that energy.", "For the coupling and the range of masses, a band is taken as a parabola in each direction, which understates α and the polaron's mass where it flattens further out. Where it doesn't reach the phonons' energy, the parabola is fitted where it comes nearest to that, and is rough. In the coupling, a split-off band counts by its Boltzmann factor at 300 K, or is left out if it's over 0.04 eV away and flat in some direction. A polaron's mass is the conductivity mass times the factor that Feynman's whole solution gives for the ellipsoid that best fits its band.", "The lowest vibration at Γ, at 6 cm⁻¹, is too near zero to tell whether the crystal would distort.", "In this method a strain lowers the structure's energy, so it is mechanically unstable, and these values are for it undistorted.", "With so narrow a calculated gap, ε∞ and a light band's mass can be far off, and the polarons' values with them.", "The remaining notes are on the crystal's structure and ground state.", "In r²SCAN+rVV10, a gap as narrow as this crystal's is often half the real one, or less."]}, "run_times": {"this_property": ["r²SCAN+rVV10 finite-difference Γ-point phonons with their ground state (9 atoms, 225 k-points): 3.5 min on 16 vCPUs (Intel Xeon).", "r²SCAN DFPT permittivity and Born charges with their ground state (9 atoms, 225 k-points, further k-points of its own for the field's response): 86 s on 16 vCPUs (AMD EPYC).", "r²SCAN+rVV10 single point with band energies, 2 runs (9 atoms, 144 k-points): 6 s (bands at 70 k-points) and 23 s (bands at 71 k-points) on 16 vCPUs.", "r²SCAN+rVV10 single point with band energies, 4 runs (9 atoms, 144 k-points): from 13 s (bands at 1 k-point) to 27 s (bands at 9 k-points) on 4 vCPUs (Intel Xeon), summing to 73 s.", "r²SCAN+rVV10 single point with band energies (9 atoms, 144 k-points, bands at 169 k-points): 2.1 min on 4 vCPUs (Intel Xeon).", "Together these used 1.7 vCPU-hours."]}}